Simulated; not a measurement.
{"film": "amorphous InGaZnO₄", "defect": "one H in an oxygen vacancy", "method": "Plane-wave PAW DFT in VASP 6.6.1, with the potentials In_d, Ga_d_GW, Zn, O and H, at 450 eV, in a periodic amorphous cell of about 72 metal atoms, made self-consistent at the one k-point (¼, ¼, ¼). Each run begins with a rough one in PBEsol, which in a charged cell gives a BRMIX warning, as it starts from neutral atoms. Every run is a single point at a structure that r²SCAN relaxed in our DFT code, in a cell that a learned potential had quenched. A defect's structure is a minimum from a search about one site. It needn't be the lowest there, nor its charge the stable one. The cell has one defect for about 100 O, and a uniform background cancels any charge. Its O are matched to the perfect film's by the least movement, which also names any vacant site, and a distance from the defect is from the nearest of that site and its H. r²SCAN and LAK are meta-GGAs, and HSE06 is a screened hybrid. A quadrupole coupling, as NMR sees it, is C_Q = eQV_zz/h, where V_zz is the largest principal value in size of the electric field gradient at the nucleus, with the atoms at rest and no spin. η is that tensor's asymmetry, from 0 to 1, and near 1 the sign of C_Q means little. Q is 2.85783 for ²H, −25.58 for ¹⁷O, 772 for ¹¹⁵In, 107 for ⁷¹Ga and 122 for ⁶⁷Zn, in mb (Pyykkö, Mol. Phys. 116, 1328, 2018), the last good to 8%. The cores are frozen, so their polarisation is left out. The atoms described are any H, any hydroxyl's O, the nearest metal to any H on metal and, where electrons are trapped, the nearby metal or pair of metals whose spheres gain most s electrons in r²SCAN. Beside an H, those must also match the metals that hold the electrons in our DFT code. If that leaves no O or no metal, the most changed one is added, which is that within 4 Å whose 1s level the defect moves most, up or down. In, Ga and Zn count as bonded to O within 2.65, 2.35 and 2.5 Å, and to H within 2.45, 2.2 and 2.25, and H to O within 1.3.", "film's_making": "The film is modelled by 8 cubic, periodic and stoichiometric cells of 168 atoms, with no surface and no hydrogen of their own. A learned potential cooled each from a melt, at 10 K/ps from 1,900 to 700 K, at no pressure. r²SCAN relaxed the cells to zero pressure, though a cube keeps a shear stress of about 1 GPa, and aged them: it put a vacancy (neutral, and +2) or a proton at each O, or a hydride beside each metal atom, relaxed, undid that and relaxed again, and kept any form that was over 0.04 eV lower with no O–O or metal–metal bond. A wider search can still find lower ones. A sputtered or ALD film isn't made so, and its structure may differ.", "known_errors": "Against PySCF's r²SCAN with all electrons in 11 small molecules, the gradients at In, Ga and Zn were on average 10 to 12% too small with the usual potentials, and 2 to 4% with semicore ones, which free the next s and p shells. With either they were about 4% too small at O, and 3% too large at H. In four cells of amorphous InGaZnO₄, semicore potentials raised In's by 10%, Ga's by 9% and Zn's by 4%. No value here is corrected for that. In five defects' cells with the usual potentials, a cutoff of 600 eV or four k-points moved an element's in r²SCAN by under 1% on average. No larger cell was tried, and no second code has repeated a film.", "lab_check": "Against seven measured couplings of Zn, Ga and O in crystalline oxides and hydroxides, r²SCAN's median miss was 20%, which misses our bar of 15%, LAK's 20% and HSE06's 18%. r²SCAN's were 20 to 26% too small at three Ga, 43% at the one Zn, and up to 17% too large at three O. With semicore potentials, which we tried afterwards, its median miss was 18%. We found none at In or H, or in a film.", "series": "Quadrupole couplings: single H atoms in oxygen vacancies in amorphous InGaZnO₄", "cell": {"name": "cell 5, site 102", "atoms_with_no_defect": "In24 Ga24 Zn24 O96", "side_Å": 12.84, "film's_density_g/cm³": 5.84}, "charge": "−1", "hydrogen_is": "H on metal", "metals_about_the_vacant_site_in_the_perfect_film": "In2GaZn", "atoms_within_4_Å_of_the_defect_or_described_below,_by_their_numbers_in_this_cell,_xyz_in_Å": "the vacant site: 0.12 0.25 -0.01; H 167: 0.00 0.00 0.00; Zn 52: 1.27 0.09 -1.08; Ga 44: -0.34 -0.34 2.01; In 15: -2.19 0.33 -0.46; O 100: -1.91 -1.04 1.14; O 119: 0.54 1.64 -2.06; O 93: -1.01 1.38 2.13; O 136: 1.56 -0.09 2.34; O 91: 2.96 -0.02 0.02; O 95: 0.41 -2.34 1.71; O 98: 1.09 -1.19 -2.50; O 128: -1.80 2.37 -0.97; Zn 68: -0.68 -2.05 -2.18; Ga 29: 2.74 1.10 1.48; O 81: -2.04 -0.69 -2.39; In 2: 0.33 3.37 -0.93; In 10: 2.46 -1.86 1.30; O 161: 2.32 2.72 0.75; O 101: -0.45 -3.49 -0.96; Ga 38: -0.60 -3.59 0.82; O 141: 2.96 -2.61 -0.50; O 118: -0.70 -1.18 3.75", "about_this_form": ["A wider search in r²SCAN has since found a lower form at this site and charge.", "Its H is bonded as at charge +1, and metals nearby trap the two further electrons. Except in Ga-rich films with no In, such forms nearly always lie over their site's form at +1 in HSE06, even with the Fermi level at the conduction edge."], "nuclei": [{"nucleus": "²H of atom 167", "is": "an H on metal", "neighbours_(and_how_many_O_each_metal_has)": "Zn at 1.67 Å (3 O), Ga at 2.07 Å (5 O), In at 2.26 Å (4 O); nearest O at 2.46 and 2.69 Å", "C_Q_MHz": {"r²SCAN": 0.051, "LAK": 0.053, "HSE06": 0.053}, "η": {"r²SCAN": 0.45, "LAK": 0.46, "HSE06": 0.46}}, {"nucleus": "¹⁷O of atom 128", "is": "the most changed O within 4 Å", "neighbours_(and_how_many_O_each_metal_has)": "Zn at 1.98 Å (5 O), Zn at 2.09 Å (4 O), In at 2.14 Å (4 O), In at 2.36 Å (3 O)", "from_the_defect_Å": 3.03, "in_the_perfect_film": "Zn at 1.87 Å (5 O), In at 2.03 Å (5 O), In at 2.05 Å (5 O)", "moved_from_there_Å": 0.96, "in_the_perfect_film_in_r²SCAN": {"C_Q_MHz": 4.87, "η": 0.68}, "C_Q_MHz": {"r²SCAN": -4.35, "LAK": -4.14, "HSE06": -4.62}, "η": {"r²SCAN": 0.57, "LAK": 0.56, "HSE06": 0.55}}, {"nucleus": "⁶⁷Zn of atom 52", "is": "the nearest metal to an H on metal", "neighbours": "O at 1.91, 1.97 and 2.03 Å; H at 1.67 Å; nearest metal Ga at 3.08 Å", "from_the_defect_Å": 1.58, "in_the_perfect_film": "O at 1.92, 1.97, 1.98 and 2.12 Å; nearest metal Ga at 2.98 Å", "moved_from_there_Å": 0.49, "in_the_perfect_film_in_r²SCAN": {"C_Q_MHz": 22.3, "η": 0.62}, "C_Q_MHz": {"r²SCAN": 13.1, "LAK": 13.3, "HSE06": 13.3}, "η": {"r²SCAN": 0.58, "LAK": 0.57, "HSE06": 0.59}}, {"nucleus": "¹¹⁵In of atom 2", "is": "a metal with a share of the trapped electrons", "neighbours": "O at 2.08, 2.10 and 2.36 Å; nearest metal Zn at 2.93 Å", "from_the_defect_Å": 3.27, "in_the_perfect_film": "O at 2.05, 2.06, 2.11, 2.16 and 2.25 Å; nearest metal Ga at 3.07 Å", "moved_from_there_Å": 1.68, "s_electrons_gained_in_r²SCAN": 0.19, "in_the_perfect_film_in_r²SCAN": {"C_Q_MHz": -177, "η": 0.21}, "C_Q_MHz": {"r²SCAN": 464, "LAK": 468, "HSE06": 487}, "η": {"r²SCAN": 0.52, "LAK": 0.43, "HSE06": 0.48}}], "other_atoms_within_4_Å": {"columns": "the atom (and its neighbours), its distance from the defect in Å, C_Q in MHz in the perfect film in r²SCAN, the same here in r²SCAN, LAK and HSE06, and η here in r²SCAN", "rows": ["Ga 44 (5 O and 1 H, was 6 O) 2.07 -8.8 19.5 19.6 20.2 0.17", "In 15 (4 O and 1 H, was 5 O) 2.26 189 206 201 218 0.89", "O 100 (InGaZn) 2.46 3.11 -3.77 -3.51 -3.98 0.82", "O 119 (InGaZn) 2.51 4.93 2.75 2.54 2.88 0.41", "O 93 (Ga2, was InGa2) 2.68 5.58 -4.70 -4.38 -4.93 0.93", "O 136 (InGa2Zn) 2.78 2.06 2.59 2.47 2.64 0.89", "O 91 (InGaZn2) 2.85 -2.50 2.64 2.50 2.64 0.47", "O 95 (InGa3) 2.93 -2.92 3.02 2.94 3.09 0.92", "O 98 (GaZn2) 2.98 5.23 5.22 4.88 5.38 0.56", "Zn 68 (4 O) 3.07 24.2 -20.0 -20.2 -20.8 0.93", "Ga 29 (4 O) 3.13 16.8 18.7 18.7 19.5 0.29", "O 81 (InZn3) 3.22 3.47 2.99 2.84 3.10 0.85", "In 10 (6 O) 3.35 -206 -232 -230 -247 0.50", "O 161 (Ga2Zn) 3.40 3.40 3.90 3.63 4.10 0.20", "O 101 (InGaZn) 3.65 5.50 5.20 4.77 5.44 0.77", "Ga 38 (4 O) 3.73 21.7 21.2 21.3 22.0 0.77", "O 141 (InGaZn) 3.98 4.14 4.24 3.95 4.44 0.84", "O 118 (Ga2Zn2) 4.00 -1.63 -1.76 -1.68 -1.82 0.43"]}, "run_times": ["r²SCAN ground state, with core levels and field gradients, in VASP, 2 runs (168 atoms): 502 to 541 s each on 16 vCPUs (AMD EPYC, Intel Xeon).", "LAK ground state, with core levels and field gradients, in VASP (168 atoms): 1,352 s on 16 vCPUs (AMD EPYC).", "HSE06 ground state, with core levels and field gradients, in VASP (168 atoms): 4,245 s on 16 vCPUs (Intel Xeon)."]}